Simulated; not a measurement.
{"formula": "Cs4Ag2SbP", "space_group": "Amm2", "property": "orbital make-up of the electronic states", "method": {"name": "r²SCAN+rVV10, with Löwdin's projections of the states", "program": "our DFT code", "known_error": "In our tests on 61 crystals, our DFT code and VASP agreed within 0.05 eV on a centre and 1 point on a share nine times in ten, but another choice of orbitals often changes a share by 10 to 60% of itself, and typically moves a centre by 0.1 eV, or by 0.3 for an early metal's d and 0.7 for a metal's p."}, "notes": ["Our DFT code projects the states on free atoms' orbitals, made orthogonal by Löwdin's method, and our own script averages over energy, so counts and shares are approximate.", "A shell's centre is the mean energy of the middle 80% of its filled states, over all its element's atoms, and its marks are the means around their 10% and 90% points. Its count includes its share of the bonds, so a formally empty shell has one too.", "Energies are from the valence-band top, and states are counted down to −12 eV, or −17 for Cs 5p, Sb 5s, Sb 5p and P 3p. A shell may have gaps between its marks, so its centre is a mean and needn't be a level. Weight in a distant band can pull a mark far out, and the centre too.", "The shares of the highest filled and the lowest empty state are means over any states that are degenerate with them. Those within 0.3 eV can differ, since a flatter band nearby can outweigh that state.", "The empty d shell of Cs isn't projected on, so the other atoms' shares take in part of that weight.", "These states are calculated without spin–orbit coupling, which would split Cs 5p and Sb 5p.", "The remaining notes are on the crystal's structure and ground state.", "The gap in r²SCAN+rVV10 is typically 20 to 30% too narrow, by our tests."], "caution": "Some of these results are doubtful; see the notes after them.", "structure": {"cell": {"a": 6.588, "b": 11.25, "c": 8.079}, "sites": [["Cs", "4d", 0, 0.1643, 0], ["Cs", "4e", 0.5, 0.1743, 0.3], ["Ag", "4c", 0.2766, 0, 0.6745], ["Sb", "2a", 0, 0, 0.4297], ["P", "2b", 0.5, 0, 0.914]], "relaxed_in": "r²SCAN+rVV10", "starting_structure": "a calculated one from the Open Quantum Materials Database"}, "values": {"filled_shells": {"Cs 5p": {"electrons_per_atom": 6.0, "centre_eV": -9.76, "lower_mark_eV": -10.3, "upper_mark_eV": -9.2}, "Ag 4d": {"electrons_per_atom": 9.8, "centre_eV": -4.11, "lower_mark_eV": -4.7, "upper_mark_eV": -3.5}, "Sb 5s": {"electrons_per_atom": 1.7, "centre_eV": -8.15, "lower_mark_eV": -9.3, "upper_mark_eV": -5.9}, "Sb 5p": {"electrons_per_atom": 4.6, "centre_eV": -1.01, "lower_mark_eV": -3.2, "upper_mark_eV": -0.2}, "P 3p": {"electrons_per_atom": 4.6, "centre_eV": -1.09, "lower_mark_eV": -3.9, "upper_mark_eV": -0.2}}, "shares_within_0.3_eV_of_the_valence_band_top_percent": {"P 3p": 40, "Sb 5p": 38, "Ag 4d": 7, "the rest": 15}, "shares_within_0.3_eV_of_the_conduction_band_bottom_percent": {"P 3p": 5, "Sb 5p": 3, "Sb 5s": 1, "Ag 4d": 1, "the rest": 90}, "shares_of_the_highest_filled_state_percent": {"P 3p": 41, "Sb 5p": 37, "Ag 4d": 8, "the rest": 14}, "shares_of_the_lowest_empty_state_percent": {"P 3p": 5, "Sb 5p": 2, "Sb 5s": 2, "the rest": 91}}, "ground_state": {"method": "r²SCAN+rVV10", "program": "our DFT code", "energy_above_hull_meV_per_atom": 11, "magnetic_order": "none"}, "notes_on_the_results": {"notes": ["The highest energy at which Cs 5p holds most of the states is −9.19 eV, with no empty range between that and the next filled states.", "The rest of the states lies in shells that aren't named, such as most elements' outer s, or in no orbital, as between the atoms. At the conduction-band bottom it is so large that the named shells are a poor description. Most metals' empty p shells aren't projected on, so their neighbours' counts and shares take in part of that weight."]}, "run_times": {"this_property": ["Our DFT code, r²SCAN+rVV10 single point with density of states (8 atoms, 4×4×4 k-mesh, 9×9×9 k-mesh for the density of states): 39 s on 16 vCPUs (Intel Xeon)."]}}